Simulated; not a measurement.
{"material": "amorphous SiO₂/largely crystalline HfO₂ with an oxide layer of 50% Ba and 50% Y", "family": "dipole layers between amorphous silica and largely crystalline hafnia", "design": {"dopant": "Y", "codopant": "Ba", "share": 50}, "added_cations_1e14_per_cm2": {"Ba": 3.63, "Y": 3.63}, "method": "Learned potentials made this structure. NEP89 quenched the two films, and PET-MAD relaxed them, and then, with every mass set to 25 u, melted the middle of the stack at 5000 K, held it at 3200 K for 4.5 ps, cooled it to 1400 K in 9 ps and then to 100 K, and relaxed it. r²SCAN at 500 eV (PAW, Γ point, dipole correction) then relaxed it for up to 12 steps, towards 0.12 eV/Å. Atoms tagged 0 stayed where the potentials put them, and those tagged 2 moved as one body. The undoped stacks' and crystalline oxides' values were calculated beforehand in the DFT code, with the same PAW files. A threshold shift is the vacuum step of a blank, which is the same stack with a layer of HfO₂, less this stack's.", "check_against_measurements": "This method missed its check: for six elements, differences between mean shifts were 0.32 V off, where 0.25 was allowed and predicting no change gives 0.44. That supports a large change's direction, and not its size. The other quantities are unchecked. No measured shift was compared for Ba. Measured with Y alone, in other stacks: −0.14 V for 0.1 nm of its oxide, and −0.22 V for 0.7 nm (Zheng et al., IEEE Transactions on Electron Devices, 2022).", "limits": "There is no silicon channel, gate metal or fixed charge, and the layer was put at the interface by hand. The potentials have no explicit long-range electrostatics. PET-MAD's energies favour large dipoles more than r²SCAN's do, so it probably exaggerates differences between layers. The slab's free faces can set its gap. The melt's height is fixed by an assumed volume for each oxide, which the added thickness mostly repeats.", "note": "This is one small glass. Its step scatters from glass to glass by 0.6 to 1.2 V, depending on the layer, so only the mean of many is a prediction. A state's shares are as the DFT code divides it among the atoms, and another division would give other shares.", "zero_of_the_shifts": "The blank only adds HfO₂ to HfO₂, which should shift nothing, yet its vacuum step lies 0.26 ± 0.05 V from that of the stack with no layer, for an unknown cause. So the zero of these shifts is unsure by about that much, and those from the blank were mostly more negative than the measured ones.", "threshold_shift_of_all_cells_V": {"mean": -1.091, "standard_error": 0.063, "cells": 128, "mean_from_the_stack_with_no_layer": -0.827}, "r2SCAN": {"vacuum_step_hafnia_less_silica_eV": 0.591, "slab_gap_eV": 3.599, "highest_filled_state_shares": {"Si": 0.0, "O": 0.92, "Hf": 0.05, "Y": 0.0, "Ba": 0.02}, "lowest_empty_state_shares": {"Si": 0.21, "O": 0.66, "Hf": 0.01, "Y": 0.09, "Ba": 0.03}, "threshold_shift_V": -2.733, "largest_force_left_eV_per_angstrom": 0.09, "dopants": {"Ba": {"effective_coordination_number": 5.77, "oxygen_bond_angstrom": 2.689, "share_of_its_oxygens_on_Si": 0.73, "share_of_its_oxygens_on_Hf": 0.27}, "Y": {"effective_coordination_number": 5.33, "oxygen_bond_angstrom": 2.275, "share_of_its_oxygens_on_Si": 0.6, "share_of_its_oxygens_on_Hf": 0.5}}, "Si_O_Si_bridges": 39, "oxygens_on_one_Si": 18, "O_O_bonds": 0}, "structure_from_the_learned_potentials": {"cell_angstrom": [10.5, 10.5, 30.0], "elements": "Si Si O O O Si O Si Si O O Si O O Si O O O O O O Si O O Si Si Si Si O O O Si O O O O Si O Si O O O O O Si O O O Si O O Si O Si O O Si O O O Si O Si O O O O O Si O Si O Hf O Hf O O O O O O O O O Hf Hf Hf Hf O O O O O O O Hf Hf Hf O O O O O Hf Hf O O O O Hf O Hf O O O Hf O Hf Hf O Hf O O Hf O O O O Hf Hf Hf O Hf O O O O O Hf O Hf O O O O O O O O Y Y Ba Ba O Y O O O Ba O Y Ba", "tags": "110100111011100001001011010000100110001000000011011111000101111100111011111111111121212121222112112221222221222212122122121212212121112121111222111111111111111111", "positions_angstrom": [[6.375, 4.791, 13.514], [5.594, 7.478, 9.797], [6.332, 1.3, 5.475], [5.485, 4.042, 12.367], [5.314, 8.679, 8.682], [4.929, 1.329, 6.328], [2.817, 9.152, 11.301], [4.549, 9.954, 14.588], [1.333, 9.866, 11.514], [9.841, 3.925, 7.202], [9.01, 1.525, 13.533], [1.603, 9.553, 14.672], [1.169, 3.512, 11.677], [1.359, 10.039, 5.721], [8.41, 9.022, 7.669], [3.289, 8.158, 5.902], [5.456, 6.79, 6.698], [4.696, 8.406, 14.875], [3.045, 9.826, 7.914], [9.927, 9.384, 7.24], [4.474, 6.37, 10.241], [8.284, 3.799, 7.663], [3.175, 2.563, 10.185], [9.377, 7.167, 13.93], [10.483, 0.13, 6.366], [8.99, 6.54, 12.532], [7.74, 1.018, 6.249], [6.879, 6.454, 7.392], [4.402, 2.863, 6.408], [0.426, 1.409, 7.237], [1.239, 0.939, 11.034], [3.821, 6.833, 6.681], [3.861, 0.31, 5.638], [5.476, 0.625, 15.2], [2.355, 2.947, 20.782], [8.003, 7.577, 7.064], [0.567, 2.962, 7.628], [3.082, 6.84, 8.159], [1.651, 2.448, 10.469], [7.867, 2.301, 7.236], [8.279, 9.181, 9.261], [9.19, 0.723, 5.495], [6.716, 6.516, 9.012], [3.444, 5.372, 6.054], [4.472, 10.071, 8.688], [1.948, 3.514, 7.054], [8.648, 10.429, 11.457], [4.557, 0.12, 10.216], [2.856, 9.693, 6.284], [8.574, 7.664, 11.409], [7.501, 9.806, 13.743], [3.288, 5.767, 9.341], [5.502, 8.385, 11.195], [2.053, 4.211, 19.818], [8.104, 3.951, 9.255], [0.556, 2.949, 9.246], [3.469, 4.04, 7.004], [7.805, 5.372, 12.775], [7.447, 10.14, 7.031], [1.696, 7.999, 15.168], [7.922, 0.558, 12.837], [4.601, 10.313, 12.898], [1.32, 5.177, 11.657], [10.224, 5.61, 11.86], [3.98, 4.497, 8.509], [5.157, 0.792, 7.862], [1.932, 5.499, 10.154], [1.074, 9.65, 13.103], [4.396, 9.575, 11.472], [7.414, 4.981, 6.968], [9.051, 9.064, 10.71], [0.198, 9.055, 10.664], [7.479, 6.828, 20.368], [4.872, 2.362, 18.56], [9.398, 3.69, 18.702], [2.548, 0.464, 20.224], [9.198, 10.408, 20.115], [0.431, 2.302, 18.666], [5.645, 5.697, 20.066], [2.65, 3.991, 18.35], [2.689, 5.598, 20.39], [9.426, 2.538, 20.789], [2.41, 9.604, 24.517], [7.7, 7.93, 18.754], [2.408, 2.92, 22.991], [0.64, 1.024, 20.211], [5.908, 8.169, 22.997], [0.643, 6.659, 16.774], [4.159, 6.765, 22.511], [7.595, 2.454, 18.883], [9.41, 9.6, 24.522], [7.658, 9.287, 22.704], [2.408, 1.544, 24.464], [4.241, 3.026, 15.475], [10.18, 5.002, 17.201], [4.161, 0.254, 24.088], [2.634, 3.568, 16.449], [10.41, 1.107, 16.999], [2.409, 6.794, 24.466], [0.659, 9.287, 22.701], [0.662, 6.766, 22.51], [5.903, 8.025, 20.924], [0.658, 4.037, 22.698], [5.909, 2.92, 22.991], [7.66, 0.253, 24.09], [2.406, 4.352, 24.518], [7.657, 6.767, 22.51], [9.511, 7.742, 16.641], [4.158, 1.516, 22.507], [7.659, 5.504, 24.09], [0.661, 1.515, 22.506], [9.409, 2.92, 22.991], [9.472, 7.624, 20.741], [5.91, 4.348, 24.52], [5.884, 2.767, 20.942], [4.158, 5.504, 24.092], [7.66, 1.516, 22.507], [9.44, 8.934, 18.497], [0.66, 5.503, 24.089], [9.409, 6.79, 24.464], [4.327, 1.364, 20.274], [4.159, 4.038, 22.703], [5.932, 0.241, 20.211], [9.409, 8.169, 22.995], [6.253, 4.415, 17.347], [4.162, 9.29, 22.7], [9.409, 1.54, 24.46], [8.967, 2.558, 16.866], [2.41, 8.17, 22.994], [7.681, 1.183, 20.458], [0.66, 0.254, 24.087], [2.35, 8.039, 20.88], [4.16, 7.155, 20.203], [2.977, 10.383, 14.853], [5.908, 9.598, 24.525], [0.481, 4.77, 19.813], [9.41, 4.35, 24.518], [8.786, 10.231, 17.057], [6.159, 3.96, 19.278], [0.541, 10.314, 18.445], [0.857, 6.77, 20.441], [5.91, 1.538, 24.458], [7.66, 4.038, 22.701], [5.906, 6.789, 24.466], [8.061, 4.996, 19.576], [5.509, 5.884, 14.299], [4.152, 7.425, 18.337], [0.666, 7.503, 18.562], [1.162, 2.409, 15.942], [9.045, 9.13, 15.027], [3.398, 6.595, 14.366], [9.027, 3.054, 11.294], [5.625, 2.864, 9.979], [0.403, 10.266, 15.464], [6.275, 2.43, 16.63], [6.737, 1.497, 12.191], [2.252, 5.784, 12.768], [6.823, 3.517, 14.497], [6.075, 7.003, 16.872], [2.186, 5.421, 15.82], [5.125, 2.205, 13.551], [9.597, 3.776, 14.813]]}, "structure_after_r2SCAN": {"cell_angstrom": [10.5, 10.5, 30.0], "elements": "Si Si O O O Si O Si Si O O Si O O Si O O O O O O Si O O Si Si Si Si O O O Si O O O O Si O Si O O O O O Si O O O Si O O Si O Si O O Si O O O Si O Si O O O O O Si O Si O Hf O Hf O O O O O O O O O Hf Hf Hf Hf O O O O O O O Hf Hf Hf O O O O O Hf Hf O O O O Hf O Hf O O O Hf O Hf Hf O Hf O O Hf O O O O Hf Hf Hf O Hf O O O O O Hf O Hf O O O O O O O O Y Y Ba Ba O Y O O O Ba O Y Ba", "tags": "110100111011100001001011010000100110001000000011011111000101111100111011111111111121212121222112112221222221222212122122121212212121112121111222111111111111111111", "positions_angstrom": [[6.455, 4.853, 13.399], [5.605, 7.485, 9.803], [6.332, 1.3, 5.475], [5.614, 4.094, 12.22], [5.314, 8.679, 8.682], [4.929, 1.329, 6.328], [2.86, 9.156, 11.238], [4.609, 10.041, 14.522], [1.377, 9.872, 11.45], [9.841, 3.925, 7.202], [8.982, 1.409, 13.556], [1.673, 9.64, 14.599], [1.197, 3.511, 11.661], [1.359, 10.039, 5.721], [8.41, 9.022, 7.669], [3.289, 8.158, 5.902], [5.456, 6.79, 6.698], [4.741, 8.487, 14.766], [3.045, 9.826, 7.914], [9.927, 9.384, 7.24], [4.475, 6.388, 10.238], [8.284, 3.799, 7.663], [3.181, 2.565, 10.126], [9.494, 7.262, 13.869], [10.483, 0.13, 6.366], [9.081, 6.594, 12.5], [7.74, 1.018, 6.249], [6.879, 6.454, 7.392], [4.402, 2.863, 6.408], [0.426, 1.409, 7.237], [1.268, 0.939, 10.982], [3.821, 6.833, 6.681], [3.861, 0.31, 5.638], [5.546, 0.72, 15.105], [2.402, 3.145, 20.579], [8.003, 7.577, 7.064], [0.567, 2.962, 7.628], [3.082, 6.84, 8.159], [1.666, 2.45, 10.446], [7.867, 2.301, 7.236], [8.279, 9.181, 9.261], [9.19, 0.723, 5.495], [6.716, 6.516, 9.012], [3.444, 5.372, 6.054], [4.472, 10.071, 8.688], [1.948, 3.514, 7.054], [8.731, 10.439, 11.409], [4.585, 0.138, 10.195], [2.856, 9.693, 6.284], [8.645, 7.665, 11.343], [7.435, 9.73, 13.578], [3.301, 5.769, 9.338], [5.533, 8.401, 11.184], [2.117, 4.412, 19.62], [8.104, 3.951, 9.255], [0.556, 2.949, 9.246], [3.469, 4.04, 7.004], [7.9, 5.438, 12.718], [7.447, 10.14, 7.031], [1.774, 8.085, 15.071], [7.9, 0.518, 12.749], [4.623, 10.386, 12.833], [1.369, 5.172, 11.632], [10.296, 5.63, 11.842], [3.98, 4.497, 8.509], [5.157, 0.792, 7.862], [1.932, 5.489, 10.113], [1.128, 9.695, 13.034], [4.43, 9.593, 11.449], [7.414, 4.981, 6.968], [9.112, 9.069, 10.674], [0.255, 9.056, 10.587], [7.518, 7.019, 20.161], [4.927, 2.54, 18.326], [9.44, 3.861, 18.536], [2.607, 0.669, 20.004], [9.233, 10.616, 19.933], [0.481, 2.47, 18.474], [5.702, 5.912, 19.803], [2.732, 4.175, 18.167], [2.753, 5.796, 20.184], [9.466, 2.756, 20.562], [2.464, 9.82, 24.293], [7.736, 8.12, 18.553], [2.461, 3.136, 22.767], [0.703, 1.219, 20.039], [5.961, 8.385, 22.773], [0.649, 6.81, 16.578], [4.212, 6.981, 22.287], [7.632, 2.634, 18.669], [9.463, 9.816, 24.298], [7.711, 9.503, 22.48], [2.461, 1.76, 24.24], [4.285, 3.173, 15.252], [10.16, 5.165, 17.0], [4.214, 0.47, 23.864], [2.714, 3.666, 16.291], [10.458, 1.245, 16.86], [2.462, 7.01, 24.242], [0.712, 9.503, 22.477], [0.715, 6.982, 22.286], [5.954, 8.225, 20.695], [0.712, 4.253, 22.474], [5.962, 3.136, 22.767], [7.713, 0.469, 23.866], [2.46, 4.568, 24.294], [7.71, 6.983, 22.286], [9.539, 7.924, 16.488], [4.211, 1.732, 22.283], [7.712, 5.72, 23.866], [0.714, 1.731, 22.282], [9.462, 3.136, 22.767], [9.536, 7.851, 20.483], [5.963, 4.564, 24.296], [5.931, 2.975, 20.714], [4.212, 5.72, 23.868], [7.713, 1.732, 22.283], [9.508, 9.079, 18.373], [0.713, 5.719, 23.865], [9.462, 7.006, 24.24], [4.386, 1.564, 20.057], [4.212, 4.254, 22.479], [5.982, 0.44, 19.992], [9.462, 8.386, 22.771], [6.342, 4.553, 17.112], [4.215, 9.506, 22.476], [9.462, 1.756, 24.236], [9.009, 2.699, 16.68], [2.463, 8.386, 22.77], [7.718, 1.379, 20.257], [0.713, 0.47, 23.863], [2.397, 8.237, 20.644], [4.214, 7.366, 19.97], [3.041, 10.474, 14.787], [5.961, 9.814, 24.301], [0.546, 4.954, 19.598], [9.463, 4.566, 24.294], [8.828, 10.404, 16.904], [6.198, 4.16, 19.051], [0.597, 10.461, 18.301], [0.926, 6.954, 20.234], [5.963, 1.754, 24.234], [7.713, 4.254, 22.477], [5.959, 7.005, 24.242], [8.1, 5.179, 19.373], [5.586, 5.958, 14.151], [4.216, 7.586, 18.1], [0.722, 7.652, 18.349], [1.223, 2.531, 15.784], [9.075, 9.326, 14.909], [3.477, 6.654, 14.29], [9.016, 3.083, 11.342], [5.652, 2.832, 9.923], [0.484, 10.374, 15.371], [6.466, 2.524, 16.509], [6.779, 1.498, 12.066], [2.349, 5.77, 12.701], [6.914, 3.573, 14.349], [6.204, 7.147, 16.689], [2.195, 5.491, 15.66], [5.177, 2.289, 13.467], [9.712, 3.894, 14.704]]}, "run_times": ["melt and quench of 2 cells with the learned potential PET-MAD, 64 runs (162 atoms): 2,029 to 4,530 s each on 4 vCPUs (AMD EPYC, Intel Xeon).", "r²SCAN relaxation, 128 runs (162 atoms): 105 to 1,453 s each on 16 vCPUs (AMD EPYC, Intel Xeon).", "HSE06 single point, 4 runs (162 atoms): 361 to 460 s each on 16 vCPUs (AMD EPYC)."]}